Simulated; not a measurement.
{"material": "I4/m Ti₅Te₄(110) on I4₁md TaP(001)", "family": "joints between two conductors", "design": {"substrate": "TaP", "film": "Ti5Te4", "fit": 1}, "method": "One abrupt interface between two stoichiometric slabs in vacuum, at 0 K, with the film strained to the substrate. Indices are on the axes of each space group's standard setting. Each crystal was relaxed beforehand in r²SCAN+rVV10 in VASP. The learned potential PET-MAD ranked its faces and endings, and with D3 chose the arrangement, and but for magnetic metals and some other magnets set the film's thinning and inner displacements and each slab's far face, which DFT holds as they are. On earlier builds of our DFT code (PAW, 480 eV, dipole correction), r²SCAN+rVV10 first relaxed up to 6 Å on each side of the interface, and the same atoms of each slab alone, for up to three pairs of endings. The reported pair is the one that then had the highest work of separation less the cost of its two cuts, which is the potential's less what the bare slabs gain in DFT. The (001) of TaP is cut with its metal outermost. Wherever its bare slab's outer plane isn't yet wholly of P, the method starts that slab again with its outer bilayer slid and turned over, so that each Ta lies over an atom of P in the next bilayer, and each P over one of Ta. The film is then joined to the substrate again. PET-MAD, with D3, tries 48 placings of the two relaxed slabs as rigid bodies, and r²SCAN+rVV10 relaxes the best. That cell ends 0.12 J/m² below the first, so it's reported, and its positions from the learned potential are that placing's. In the reported joined cell, TaP's outer plane is wholly of P. The other bare slab is the search's own, and may not be its lowest.", "check_against_measurements": {"summary": "The works were compared with published values for 30 pairs. The 6 pairs of solid elements, whose values rest on estimated surface energies, were 0.27 J/m² off (root mean square), but the 24 of a metal on a carbide, nitride or boride, mostly measured as liquid drops and then raised by 28% (the median by which the solid metals' calculated surface energies exceed their liquids' measured surface tensions), were 1.3 J/m² too high on average, and their differences hardly beat predicting none (1.15 against 1.26 J/m²). The work functions of 41 faces, nearly all of elements, were 0.31 eV off, and 0.11 eV too low on average. Works between other compounds, and the distance, are unchecked. About a fifth of the library was added after this comparison: most of its magnets, ordered alloys and semimetals, every crystal of over 24 atoms, and those with Pr, Nd or a noble gas.", "properties": {"work of separation": {"bar": "missed, with an error in a change of 1.18 J/m², against a bar of 0.45 and 1.44 for predicting no change", "least_change_taken_as_resolved": "1.45 J/m²"}, "contact potential": {"bar": "missed, with an error in a change of 0.41 eV, against a bar of 0.30 and 0.82 for predicting no change", "least_change_taken_as_resolved": "0.45 eV"}}}, "warnings": ["Nothing tests how far the two crystals would react in time, or whether this interface could be grown. Other faces, endings or oxygen contents can give very different values."], "caution": "Some of these results are doubtful; see the notes after them.", "substrate": {"formula": "TaP", "space_group": "I4_1md", "lattice_lengths_A": [3.318, 3.318, 11.35], "face": "(001)", "cells_in_the_ending": 1, "outer_planes_before_relaxing": "Ta, P at 0.9 Å, Ta at 2.8 Å", "on_the_relaxed_bare_face": "each element's outermost atom lies at a depth of 0.0 Å for P and 0.9 Å for Ta", "bare_work_function_eV": 4.44}, "film": {"formula": "Ti5Te4", "space_group": "I4/m", "lattice_lengths_A": [10.152, 10.152, 3.738], "face": "(110)", "cells_in_the_ending": 1, "outer_planes_before_relaxing": "TiTe, Te at 0.8 Å, Ti at 2.0 Å, Ti at 2.4 Å", "on_the_relaxed_bare_face": "each element's outermost atom lies at a depth of 0.0 Å for Te and 0.6 Å for Ti", "note": "The lattice lengths are the unstrained crystal's, and the bare levels the strained film's.", "bare_work_function_eV": 3.84}, "fit": "4 cells of Ti₅Te₄(110) on 10 of TaP(001), with [001] along [2-10], in 110.1 Å² and 172 atoms; the film is strained by +3.3% and −0.8% in the plane and −0.7% along its normal", "values": {"work_of_separation_J_per_m2": 0.77, "shortest_distance_across_A": null, "contact_potential_eV": -0.6}, "standard_errors": {}, "definitions": {"work_of_separation_J_per_m2": "The energy to part the interface into two relaxed slabs, with the film still strained.", "shortest_distance_across_A": "The shortest distance between an atom of the substrate and one of the film.", "contact_potential_eV": "The film's work function less the substrate's, on the bare faces that join."}, "search": ["the learned potential PET-MAD, with D3's dispersion, relaxed 32 placings, and has a work of separation of 2.52 J/m² for the first joined cell, against its own bare slabs", "TaP ends, before relaxing and in one cell of its face, in Ta, P at 0.9 Å, Ta at 2.8 Å", "Ti₅Te₄ ends, before relaxing and in one cell of its face, in TiTe, Te at 0.8 Å, Ti at 2.0 Å, Ti at 2.4 Å"], "other_endings": [], "bonding": null, "structure": {"cell_A": [[3.318, 6.635, 0.0], [-13.271, 6.635, 0.0], [0.0, 0.0, 40.32]], "symbols": "P Ta P Ta P Ta P Ta P Ta P Ta P Ta P Ta P Ta P Ta P Ta P Ta P Ta P Ta P Ta P Ta P Ta P Ta P Ta P Ta P Ta P Ta P Ta P Ta P Ta P Ta P Ta P Ta P Ta P Ta P Ta P Ta P Ta P Ta P Ta P Ta P Ta P Ta P Ta P Ta P Ta P Ta P Ta P Ta P Ta P Ta P Ta P Ta P Ta P Ta Te Ti Te Ti Ti Ti Te Ti Te Te Ti Te Ti Ti Ti Te Ti Te Te Ti Te Ti Ti Ti Te Ti Te Te Ti Te Ti Ti Ti Te Ti Te Te Ti Te Ti Ti Ti Te Ti Te Te Ti Te Ti Ti Ti Te Ti Te Te Ti Te Ti Ti Ti Te Ti Te Te Ti Te Ti Ti Ti Te Ti Te", "substrate_atoms": 100, "positions_from_the_learned_potential_A": [[-8.29, 8.28, 6.74], [-9.95, 6.62, 7.65], [-9.95, 8.28, 9.59], [-8.29, 6.63, 10.56], [-9.95, 6.64, 12.43], [-8.29, 8.29, 13.38], [-8.29, 6.64, 15.25], [-9.95, 8.29, 16.13], [0.0, 1.66, 18.87], [-4.98, 3.32, 17.95], [-8.29, 11.6, 6.74], [-9.95, 9.94, 7.65], [-9.95, 11.6, 9.59], [-8.29, 9.94, 10.56], [-9.95, 9.95, 12.43], [-8.29, 11.61, 13.38], [-8.29, 9.95, 15.25], [-9.95, 11.61, 16.13], [-9.95, 4.98, 18.87], [-8.29, 9.95, 17.95], [-4.97, 4.96, 6.74], [-3.31, 9.94, 7.65], [-6.63, 4.97, 9.59], [-4.98, 3.31, 10.56], [-6.64, 3.32, 12.43], [-4.98, 4.98, 13.38], [-4.98, 3.32, 15.25], [-6.64, 4.98, 16.13], [0.0, 4.98, 18.87], [-4.98, 6.64, 17.95], [-4.97, 8.28, 6.74], [-6.63, 6.62, 7.65], [-6.63, 8.28, 9.59], [-4.98, 6.63, 10.56], [-6.64, 6.64, 12.43], [-4.98, 8.29, 13.38], [-4.98, 6.64, 15.25], [-6.64, 8.29, 16.13], [-9.95, 8.29, 18.87], [-8.29, 6.64, 17.95], [-8.29, 4.96, 6.74], [-6.63, 9.94, 7.65], [-6.63, 11.6, 9.59], [-4.98, 9.94, 10.56], [-6.64, 9.95, 12.43], [-8.29, 4.98, 13.38], [-4.98, 9.95, 15.25], [-9.95, 4.98, 16.13], [-6.64, 8.29, 18.87], [1.66, 6.64, 17.95], [-1.66, 4.96, 6.74], [-3.31, 3.3, 7.65], [-3.32, 4.97, 9.59], [-1.66, 3.31, 10.56], [-3.32, 3.32, 12.43], [-1.66, 4.98, 13.38], [-1.66, 3.32, 15.25], [-3.32, 4.98, 16.13], [-6.64, 4.98, 18.87], [-1.66, 3.32, 17.95], [-1.66, 8.28, 6.74], [-3.31, 6.62, 7.65], [-3.32, 8.28, 9.59], [-1.66, 6.63, 10.56], [-3.32, 6.64, 12.43], [-1.66, 8.29, 13.38], [-1.66, 6.64, 15.25], [-3.32, 8.29, 16.13], [-9.95, 11.61, 18.87], [-11.61, 9.95, 17.95], [-11.61, 8.28, 6.74], [-9.95, 13.26, 7.65], [0.0, 1.65, 9.59], [-11.61, 6.63, 10.56], [-13.27, 6.64, 12.43], [-11.61, 8.29, 13.38], [-11.61, 6.64, 15.25], [0.0, 1.66, 16.13], [-3.32, 1.66, 18.87], [-11.61, 6.64, 17.95], [1.66, 4.96, 6.74], [0.01, 3.3, 7.65], [0.0, 4.97, 9.59], [-11.61, 9.94, 10.56], [0.0, 3.32, 12.43], [1.66, 4.98, 13.38], [-11.61, 9.95, 15.25], [0.0, 4.98, 16.13], [-3.32, 8.29, 18.87], [-4.98, 9.95, 17.95], [-1.66, 1.65, 6.74], [0.01, 6.62, 7.65], [0.0, 8.28, 9.59], [1.66, 6.63, 10.56], [0.0, 6.64, 12.43], [-1.66, 1.66, 13.38], [1.66, 6.64, 15.25], [-3.32, 1.66, 16.13], [-3.32, 4.98, 18.87], [-1.66, 6.64, 17.95], [-5.42, 7.56, 33.58], [-10.27, 9.98, 33.01], [-7.6, 10.71, 32.8], [-5.32, 9.58, 31.65], [-11.51, 8.52, 31.1], [-8.55, 9.12, 30.72], [-6.26, 7.97, 29.59], [-3.58, 8.71, 29.0], [-8.37, 11.1, 28.77], [-4.61, 9.22, 26.46], [-9.39, 11.6, 26.23], [-8.38, 9.03, 25.64], [-6.11, 7.9, 24.5], [-10.6, 10.14, 24.13], [-7.6, 10.71, 23.59], [-5.34, 9.59, 22.43], [-4.35, 7.02, 22.25], [-9.2, 9.44, 21.66], [2.04, 5.9, 33.58], [-2.81, 8.32, 33.01], [-3.45, 2.42, 32.8], [-1.17, 1.28, 31.65], [-4.04, 6.86, 31.1], [-1.08, 7.46, 30.72], [1.21, 6.31, 29.59], [-12.71, 7.05, 29.0], [-4.22, 2.8, 28.77], [-0.46, 0.93, 26.46], [-5.24, 3.31, 26.23], [-0.92, 7.37, 25.64], [1.35, 6.24, 24.5], [-3.13, 8.48, 24.13], [-3.45, 2.42, 23.59], [-1.2, 1.29, 22.43], [-10.16, 11.99, 22.25], [-1.73, 7.78, 21.66], [-7.08, 4.24, 33.58], [-11.93, 6.66, 33.01], [-9.25, 7.4, 32.8], [-6.97, 6.26, 31.65], [-9.85, 11.84, 31.1], [-10.21, 5.8, 30.72], [-7.92, 4.66, 29.59], [-5.24, 5.39, 29.0], [-10.03, 7.78, 28.77], [-6.26, 5.9, 26.46], [-11.05, 8.28, 26.23], [-10.04, 5.71, 25.63], [-7.77, 4.58, 24.5], [-12.26, 6.82, 24.13], [-9.26, 7.39, 23.59], [-7.0, 6.27, 22.43], [-6.01, 3.7, 22.25], [-10.85, 6.12, 21.66], [0.38, 2.58, 33.58], [-4.46, 5.0, 33.01], [-1.79, 5.74, 32.8], [0.49, 4.6, 31.65], [-5.7, 3.54, 31.1], [-2.74, 4.14, 30.72], [-0.45, 3.0, 29.59], [-11.05, 10.37, 29.0], [-2.56, 6.12, 28.77], [1.2, 4.24, 26.46], [-3.58, 6.63, 26.23], [-2.58, 4.05, 25.63], [-0.3, 2.92, 24.5], [-4.79, 5.16, 24.13], [-1.79, 5.73, 23.59], [0.46, 4.61, 22.43], [-11.82, 8.67, 22.25], [-3.39, 4.46, 21.66]], "relaxed_positions_A": [[-8.29, 8.28, 6.74], [-9.95, 6.62, 7.65], [-9.95, 8.28, 9.59], [-8.29, 6.63, 10.56], [-9.95, 6.64, 12.43], [-8.29, 8.29, 13.38], [-8.3, 6.64, 15.26], [-9.97, 8.3, 16.13], [0.02, 1.71, 18.95], [-4.97, 3.31, 17.96], [-8.29, 11.6, 6.74], [-9.95, 9.94, 7.65], [-9.95, 11.6, 9.59], [-8.29, 9.94, 10.56], [-9.95, 9.95, 12.43], [-8.29, 11.61, 13.38], [-8.3, 9.95, 15.26], [-9.95, 11.62, 16.15], [-9.95, 4.98, 18.77], [-8.31, 9.95, 18.0], [-4.97, 4.96, 6.74], [-3.31, 9.94, 7.65], [-6.63, 4.97, 9.59], [-4.98, 3.31, 10.56], [-6.64, 3.32, 12.43], [-4.98, 4.98, 13.38], [-4.98, 3.32, 15.25], [-6.64, 4.96, 16.14], [0.0, 4.99, 18.8], [-4.98, 6.66, 18.0], [-4.97, 8.28, 6.74], [-6.63, 6.62, 7.65], [-6.63, 8.28, 9.59], [-4.98, 6.63, 10.56], [-6.64, 6.64, 12.43], [-4.98, 8.29, 13.38], [-4.99, 6.64, 15.26], [-6.65, 8.3, 16.15], [-10.01, 8.28, 18.86], [-8.3, 6.64, 17.94], [-8.29, 4.96, 6.74], [-6.63, 9.94, 7.65], [-6.63, 11.6, 9.59], [-4.98, 9.94, 10.56], [-6.64, 9.95, 12.43], [-8.29, 4.98, 13.38], [-4.99, 9.95, 15.26], [-9.97, 4.98, 16.12], [-6.64, 8.28, 18.91], [1.67, 6.65, 17.97], [-1.66, 4.96, 6.74], [-3.31, 3.3, 7.65], [-3.32, 4.97, 9.59], [-1.66, 3.31, 10.56], [-3.32, 3.32, 12.43], [-1.66, 4.98, 13.38], [-1.64, 3.32, 15.25], [-3.32, 4.99, 16.08], [-6.61, 4.98, 18.94], [-1.64, 3.35, 17.92], [-1.66, 8.28, 6.74], [-3.31, 6.62, 7.65], [-3.32, 8.28, 9.59], [-1.66, 6.63, 10.56], [-3.32, 6.64, 12.43], [-1.66, 8.29, 13.38], [-1.65, 6.64, 15.25], [-3.32, 8.3, 16.14], [-9.99, 11.61, 19.03], [-11.6, 9.97, 17.97], [-11.61, 8.28, 6.74], [-9.95, 13.26, 7.65], [0.0, 1.65, 9.59], [-11.61, 6.63, 10.56], [-13.27, 6.64, 12.43], [-11.61, 8.29, 13.38], [-11.62, 6.63, 15.26], [0.02, 1.66, 16.15], [-3.3, 1.69, 18.79], [-11.66, 6.62, 17.98], [1.66, 4.96, 6.74], [0.01, 3.3, 7.65], [0.0, 4.97, 9.59], [-11.61, 9.94, 10.56], [0.0, 3.32, 12.43], [1.66, 4.98, 13.38], [-11.61, 9.96, 15.26], [0.0, 4.99, 16.12], [-3.36, 8.37, 18.97], [-4.99, 9.97, 17.95], [-1.66, 1.65, 6.74], [0.01, 6.62, 7.65], [0.0, 8.28, 9.59], [1.66, 6.63, 10.56], [0.0, 6.64, 12.43], [-1.66, 1.66, 13.38], [1.67, 6.64, 15.26], [-3.3, 1.67, 16.11], [-3.32, 5.01, 18.71], [-1.65, 6.66, 17.95], [-5.33, 7.4, 33.2], [-10.18, 9.82, 32.63], [-7.5, 10.56, 32.41], [-5.22, 9.42, 31.27], [-11.41, 8.36, 30.72], [-8.46, 8.96, 30.34], [-6.17, 7.82, 29.2], [-3.49, 8.56, 28.62], [-8.27, 10.94, 28.38], [-4.51, 9.06, 26.08], [-9.3, 11.45, 25.85], [-8.3, 8.87, 25.27], [-5.97, 7.71, 24.12], [-10.57, 9.93, 23.69], [-7.54, 10.63, 23.3], [-5.33, 9.49, 22.09], [-4.26, 7.14, 21.07], [-9.03, 9.31, 21.41], [2.13, 5.74, 33.2], [-2.71, 8.16, 32.63], [-3.36, 2.26, 32.41], [-1.08, 1.13, 31.27], [-3.95, 6.7, 30.72], [-0.99, 7.3, 30.34], [1.3, 6.16, 29.2], [-12.62, 6.9, 28.62], [-4.13, 2.65, 28.38], [-0.37, 0.77, 26.08], [-5.15, 3.15, 25.85], [-0.85, 7.21, 25.24], [1.49, 6.04, 24.1], [-3.13, 8.29, 23.62], [-3.43, 2.29, 23.24], [-1.09, 1.15, 22.08], [-10.14, 11.85, 21.56], [-1.52, 7.5, 21.39], [-6.99, 4.08, 33.2], [-11.84, 6.5, 32.63], [-9.16, 7.24, 32.41], [-6.88, 6.1, 31.27], [-9.76, 11.68, 30.72], [-10.12, 5.64, 30.34], [-7.82, 4.5, 29.2], [-5.15, 5.24, 28.62], [-9.93, 7.62, 28.38], [-6.17, 5.75, 26.08], [-10.95, 8.13, 25.85], [-9.94, 5.59, 25.29], [-7.6, 4.42, 24.1], [-12.17, 6.78, 23.71], [-9.17, 7.25, 23.22], [-6.86, 6.1, 22.04], [-6.24, 3.39, 20.88], [-10.77, 5.99, 21.43], [0.47, 2.43, 33.2], [-4.37, 4.85, 32.63], [-1.7, 5.58, 32.41], [0.58, 4.44, 31.27], [-5.61, 3.39, 30.72], [-2.65, 3.98, 30.34], [-0.36, 2.84, 29.2], [-10.96, 10.21, 28.62], [-2.47, 5.96, 28.38], [1.29, 4.09, 26.08], [-3.49, 6.47, 25.85], [-2.51, 3.89, 25.3], [-0.2, 2.75, 24.14], [-4.76, 5.04, 23.73], [-1.8, 5.54, 23.24], [0.53, 4.38, 22.06], [-11.73, 8.52, 20.94], [-3.5, 4.31, 21.4]], "largest_force_eV_per_A": 0.035}, "notes_on_the_results": {"warnings": ["TaP has few states at its Fermi level, which its faces, strain or doping can therefore move, and it's calculated without spin–orbit coupling.", "The joined cell has rearranged, moving an atom of Ta in TaP by 2.0 Å, and another search could end elsewhere.", "Alone, the slab of TaP has rearranged, moving an atom of Ta by 2.0 Å, much as in the joined cell. Its bare levels are that slab's, and the work is measured against it.", "The new slab is one more start, and not a search of the face's reconstructions, and the second joined cell is one more placing. A lower joined cell would have a higher work, and could have another line-up and dipole. The comparison with measurements had each search's own bare slabs and joined cell, so it doesn't test a work that is found this way.", "The two joined cells are within 0.15 J/m² of each other, so either may form."], "why_null": "Values of shortest_distance_across_A and bonding that aren't known to be sound are left out."}, "run_times": ["structure search with the learned potential PET-MAD and D3 (172 atoms): 265 s on 16 vCPUs (AMD EPYC).", "r²SCAN+rVV10 relaxation of a slab in our DFT code, 3 runs (72 to 172 atoms): 88 to 574 s each on 16 vCPUs (Intel Xeon).", "r²SCAN+rVV10 single point of a slab in our DFT code (172 atoms): 447 s on 60 vCPUs (Intel Xeon).", "r²SCAN+rVV10 single point of a slab in our DFT code, 2 runs (72 to 100 atoms): 342 to 435 s each on 16 vCPUs (Intel Xeon).", "r²SCAN+rVV10 single point of a slab in our DFT code, 2 runs (172 atoms): 262 to 466 s each on 32 vCPUs (AMD EPYC).", "r²SCAN+rVV10 single point of a slab in our DFT code, 3 runs (72 to 100 atoms): 160 to 361 s each on 16 vCPUs (AMD EPYC, Intel Xeon).", "r²SCAN+rVV10 relaxation of a slab in our DFT code (100 atoms): 625 s on 8 vCPUs (Intel Xeon).", "search of a film's placings with the learned potential PET-MAD and D3 (172 atoms): 56 s on 16 vCPUs (Intel Xeon).", "r²SCAN+rVV10 relaxation of a slab in our DFT code (172 atoms): 549 s on 16 vCPUs (AMD EPYC)."]}